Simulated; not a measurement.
{"formula": "La2IrSi", "space_group": "P2_1/m", "property": "Mössbauer parameters", "of": {"nucleus": "193Ir"}, "method": {"name": "r²SCAN", "program": "dft", "known_error": "These runs use's own PAW data, which differ from the ground state's."}, "notes": ["Spin–orbit coupling is left out, which can move the gradients at and beside Ir. In our tests it moved some heavy elements' by next to nothing, and Bi's in Bi₂Se₃ by over half."], "structure": {"cell": {"a": 5.577, "b": 4.424, "c": 8.366, "beta": 99.87}, "sites": [["La", "2e", 0.2152, 0.25, 0.433], ["La", "2e", 0.7283, 0.25, 0.9171], ["Ir", "2e", 0.1669, 0.25, 0.7815], ["Si", "2e", 0.6805, 0.25, 0.2735]], "relaxed_in": "r²SCAN", "starting_structure": "a calculated one from the Alexandria database"}, "values": {"sites": {"Ir": {"isomer_shift_mm_per_s": 1.61, "quadrupole_splitting_mm_per_s": -7.08, "Vzz_1e21_V_per_m2": -44.2, "asymmetry": 0.49, "Vzz_axis": "along b"}}}, "ground_state": {"method": "r²SCAN", "program": "dft", "energy_above_hull_meV_per_atom": 61, "magnetic_order": "none"}, "notes_on_the_results": {"notes": ["The parameters are for atoms at rest. Velocities are for the γ ray of 73 keV. The splitting has the sign of eQVzz, for the ground level's tabulated quadrupole moment Q of +751 mb (Stone, IAEA, INDC(NDS)-0833, 2021).", "By Löwdin's projections in the DFT code, Ir's d orbitals hold 8.08 electrons, and dxy + dx²−y² − (dxz + dyz)/2 − dz² is +0.09, with z along the axis of Vzz. These counts move charge from anions to cations, so they compare only between sites with like neighbours, and to about 0.03 electron. A positive imbalance makes Vzz more positive, but uneven p orbitals, which aren't counted, often outweigh it.", "The isomer shift is against Ir metal, from the density at the nucleus by a straight line that is fitted to the measured shifts of 7 sites. So few sites make the known error itself unsure, and five of them are complex ions, which we calculated in salts of our own choice."]}, "run_times": {"this_property": ["r²SCAN single point with electric field gradients (8 atoms, 1,920 k-points): 80 s on 16 vCPUs (Intel Xeon).", "r²SCAN single point with electric field gradients on a coarser k-mesh as a check (8 atoms, 936 k-points): 45 s on 4 vCPUs (Intel Xeon).", "r²SCAN single point (8 atoms, 432 k-points): 14 s on 16 vCPUs (AMD EPYC).", "Together these used 28 vCPU-minutes."]}}